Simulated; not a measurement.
{"property": "binding energies and charge levels of a defect pair", "host": "zinc-blende ZnSe", "formula": "ZnSe", "space_group": "F-43m", "defect": "Li on a site of Zn next to N on a site of Se", "symbol": "Li_Zn–N_Se", "method": "The defects' values and the gaps are calculated by DFT, and not measured. The main ones are the hybrid HSE06's, with r²SCAN's beside them where those were obtained. The program is the DFT code (and for some runs version 0.2.0), a plane-wave PAW code, at 420 eV, with one mean-value k-point in each supercell. In every functional the cell is held at r²SCAN's lattice, and the host's sites and the distances between them are r²SCAN's. At each charge r²SCAN relaxed many starts in the small cell (sites, bonds made or broken, spins and random moves), and the best of those in the main cell. HSE06 then relaxed the best few at the charges that might be stable, with further starts where a carrier might settle on one atom. Charged cells have Kumagai and Oba's correction (Phys. Rev. B 89, 195205), by our own code, with the static permittivity. Band edges are the perfect crystal's in the same functional, a hybrid's from a coarse mesh plus r²SCAN's change to a fine one, and they aren't shifted to the measured gap. As a check of the size, r²SCAN's lowest structures were relaxed again in the large cell. There is no spin–orbit coupling, dispersion term or vibrational energy. Each run's spin is collinear and fixed. Open shells with no net spin were tried only on dangling bonds in a covalent crystal, or where some moments had turned over by themselves. Holes on separate anions were mostly tried only with parallel spins, so their net spin is undecided.", "known_error": "Against 60 measured levels of pairs, most of them in Si and none a deep one in an oxide, this method's HSE06 missed by 0.09 eV on average and by at most 0.42, so close levels or spins may be in the wrong order, and 14 of the 60 came out metastable or at or beyond a band's edge. Against 18 measured binding energies HSE06 missed by 0.21 eV on average and by at most 0.74, nearly always binding too strongly. Other functionals' values weren't checked against measurements. Levels in wide-gap oxides and nitrides are probably less sure, since they move with the share of exact exchange. The large cell moved about 95% of r²SCAN's levels and bindings by 0.09 eV or less, though it tends to move a layered host's further. Searching 61 defects again, with three times the random moves, found a lower state in HSE06 for 5 of them, by 0.2 to 0.5 eV, and at 7 of 183 stable charges.", "definitions": "The two parts are nearest neighbours of their kinds of site, and an interstitial lies beside its partner or on an atom beside it. A binding energy is the separate parts' energy less the pair's, so it's positive where they attract. At a fixed charge the parts share it in the cheapest way that their counted states allow, which may leave a hole (h⁺) or an electron (e⁻) to the crystal. At a given Fermi level each has its own stable charge, and electrons come and go at that level. A neutral defect is the lowest of its neutral state and its charged ones with their carriers given to the crystal, at the band's edge or self-trapped. Each charge has the lowest sites, shape and spin that were found for it, so a level may join states on unlike sites. Levels are thermodynamic. Stable charges, structures and unlabelled values are HSE06's. A level at or just beyond an edge is of a localised state, and may lie inside the real gap, above all where HSE06's is too narrow. Another functional's values are for the same charges, from its own valence band, and may lie outside its own gap. They're left out where no such state was obtained in it, or its lowest isn't counted. A state isn't counted if a carrier has over 30% of its weight spread on the far half of the atoms, so shallow, hydrogen-like levels are missing, and such a donor or acceptor shows as charged across the gap. Nor is one in which the host breaks down at an extreme charge, by joining its anions with more holes than the parts bring or by further atoms leaving their sites, though most that have a milder charge's shape do count, as do most pairs with v_O at +2. Such states weren't searched in full. A state's energy is its cell's less the perfect cell's, with its electrons exchanged at the valence band's top and no reservoir for its atoms. Its nearest atoms are in Å from its middle. An atom's moment is the spin in its share of the cell, which can be a neighbour's dangling bond's. A small v is a vacancy.", "notes_with_values_in_HSE06_unless_they_name_another_method": ["Some of these results are doubtful; see the notes after them."], "band_gap_eV": {"HSE06": 2.42, "r2SCAN": 1.87}, "binding_energies": {"at_fixed_charge": [{"reaction": "Li_Zn(-1) + N_Se(-1) + 3 h⁺ → Li_Zn–N_Se(+1)", "binding_eV": {"HSE06": 0.71}}, {"reaction": "Li_Zn(-1) + N_Se(-1) + h⁺ → Li_Zn–N_Se(-1)", "binding_eV": {"HSE06": 0.38}}, {"reaction": "Li_Zn(-1) + N_Se(-1) → Li_Zn–N_Se(-2)", "binding_eV": {"HSE06": -0.62, "r2SCAN": -0.58, "r2SCAN_in_the_large_cell": -0.59}}], "by_fermi_level_in_HSE06": [{"fermi_level": "the valence band's top", "reaction": "Li_Zn(-1) + N_Se(-1) → Li_Zn–N_Se(+1) + 3 e⁻", "binding_eV": {"HSE06": 0.71}}, {"fermi_level": "mid-gap", "reaction": "Li_Zn(-1) + N_Se(-1) → Li_Zn–N_Se(-2)", "binding_eV": {"HSE06": -0.62}}, {"fermi_level": "the conduction band's bottom", "reaction": "Li_Zn(-1) + N_Se(-1) → Li_Zn–N_Se(-2)", "binding_eV": {"HSE06": -0.62}}], "between_neutral_defects_in_HSE06": {"binding_eV": {"HSE06": 0.38}, "with_their_carriers_in_the_crystal": ["Li_Zn–N_Se(-1)", "Li_Zn(-1)", "N_Se(-1)"]}, "further_apart_in_r2SCAN": {"charge": -2, "about": "Some pairings beyond nearest neighbours, on the nearest pair's kinds of site, each relaxed once at its spin, with no search. A negative energy means that it's bound more strongly.", "pairings": [{"sites_apart_Å": 4.7, "energy_above_the_nearest_pair_eV": {"r2SCAN": -0.24}}]}}, "stable_charges_in_HSE06": [1, -1, -2], "charge_transition_levels": [{"transition": "(+1/-1)", "above_valence_band_eV": {"HSE06": 0.16, "r2SCAN": -0.28, "r2SCAN_in_the_large_cell": -0.28}, "below_conduction_band_in_HSE06_eV": 2.25}, {"transition": "(-1/-2)", "above_valence_band_eV": {"HSE06": 1.0, "r2SCAN": 0.64, "r2SCAN_in_the_large_cell": 0.64}, "below_conduction_band_in_HSE06_eV": 1.42}], "levels_of_metastable_charges_between": [{"transition": "(+1/0)", "above_valence_band_eV": {"HSE06": 0.39}, "below_conduction_band_in_HSE06_eV": 2.02}], "parts_alone": {"Li_Zn": {"stable_charges_in_HSE06": [-1], "charge_transition_levels": []}, "N_Se": {"stable_charges_in_HSE06": [-1], "charge_transition_levels": []}}, "states": [{"method": "HSE06", "charge": 4, "stable_for_fermi_levels_eV": null, "net_spin_μB": 0, "structure": "One Se lies between the sites, with 1 N at 1.77 Å, 1 Li at 2.62 Å, 3 Se at 2.71 to 3.33 Å and 1 Zn at 3.37 Å. One Li lies between the sites, with 6 Se at 2.53 to 3.18 Å and 3 Zn at 2.77 to 2.98 Å. One N lies between the sites, with 2 Se at 1.77 to 1.90 Å and 1 Zn at 1.96 Å. A 4-fold site of Se is empty, 1.89 Å from the Se, 2.46 Å from the Li and 1.91 Å from the N. A 4-fold site of Se is empty, 2.29 Å from the Se, 4.48 Å from the Li and 3.28 Å from the N. A 4-fold site of Zn is empty, 1.12 Å from the Se, 2.03 Å from the Li and 2.87 Å from the N. Of the host's other atoms, these have drawn apart: Zn–Se from 2.45 to 3.19 Å.", "energy_eV": {"HSE06": 8206.125}, "of_which_Kumagai_Oba_correction_eV": 1.539}, {"method": "HSE06", "charge": 3, "stable_for_fermi_levels_eV": null, "net_spin_μB": 1, "structure": "One Se lies between the sites, with 1 N at 1.73 Å, 1 Se at 2.46 Å and 2 Zn at 2.96 to 3.17 Å. One Li lies between the sites, with 4 Se at 2.48 to 3.16 Å and 2 Zn at 2.74 to 2.87 Å. One N lies 0.47 Å from a 4-fold site of Se, with 1 Se at 1.73 Å and 2 Zn at 2.03 to 2.08 Å. A 4-fold site of Se is empty, 2.85 Å from the Se, 2.92 Å from the Li and 4.26 Å from the N. A 4-fold site of Zn is empty, 1.45 Å from the Se, 2.09 Å from the Li and 2.55 Å from the N. The two empty sites are 2.45 Å apart. Of the host's other atoms, these have drawn apart: Zn–Se from 2.45 to 3.56 Å. Its largest moments, in μB, are 0.58 on N and 0.30 on Se.", "energy_eV": {"HSE06": 8205.173}, "of_which_Kumagai_Oba_correction_eV": 0.84}, {"method": "HSE06", "charge": 2, "stable_for_fermi_levels_eV": null, "net_spin_μB": 2, "structure": "One Li lies on a 4-fold site of Zn, with 1 N at 2.02 Å and 3 Se at 2.40 to 2.72 Å. One N lies between the sites, with 1 Se at 1.72 Å, 1 Li at 2.02 Å and 1 Zn at 2.02 Å. A 4-fold site of Se is empty, 2.47 Å from the Li and 3.35 Å from the N. Those two atoms are 2.02 Å apart. Of the host's other atoms, these have drawn apart: Zn–Se from 2.45 to 3.20 Å. Its largest moments, in μB, are 0.95 on N and 0.65 on Se.", "energy_eV": {"HSE06": 8205.016}, "of_which_Kumagai_Oba_correction_eV": 0.323}, {"method": "HSE06", "charge": 1, "stable_for_fermi_levels_eV": [0.0, 0.16], "net_spin_μB": 1, "structure": "One Se lies between the sites, with 1 N at 1.81 Å, 1 Li at 2.55 Å and 4 Zn at 2.62 to 3.26 Å. One Li lies 0.80 Å from a 4-fold site of Zn, with 1 N at 2.18 Å and 3 Se at 2.47 to 2.55 Å. One N lies between the sites, with 1 Se at 1.81 Å, 2 Zn at 2.06 to 2.07 Å and 1 Li at 2.18 Å. A 4-fold site of Se is empty, 2.86 Å from the Se, 1.95 Å from the Li and 1.21 Å from the N. A 4-fold site of Se is empty, 1.26 Å from the Se, 3.18 Å from the Li and 3.05 Å from the N. The two empty sites are 4.01 Å apart. Its largest moments, in μB, are 0.45 on N and 0.34 on Se.", "energy_eV": {"HSE06": 8204.893}, "of_which_Kumagai_Oba_correction_eV": 0.043, "nearest_atoms": ["Se 0.54 -0.72 -0.72", "Li -1.44 0.43 0.42", "N 0.73 0.56 0.56", "Zn 1.46 2.35 -0.15", "Zn 1.46 -0.14 2.36", "Se -2.72 1.27 -1.51", "Se -2.72 -1.51 1.27", "Zn 1.63 0.09 -2.95", "Zn 1.63 -2.95 0.10", "Zn -1.67 -3.28 -3.28", "Zn -1.69 3.06 3.06", "Se 3.17 -1.58 1.35", "Se 3.17 1.35 -1.59"], "next_state_found": {"method": "HSE06", "higher_by_eV": {"HSE06": 0.19}, "net_spin_μB": 1, "structure": "One Li lies 0.87 Å from a 4-fold site of Zn, with 1 N at 2.10 Å, 3 Se at 2.48 to 2.63 Å and 2 Zn at 3.06 Å. One N lies 0.42 Å from a 4-fold site of Se, with 3 Zn at 1.99 Å and 1 Li at 2.10 Å. Those two atoms are 2.10 Å apart. Of the host's other atoms, these have drawn together: Se–Se from 4.01 to 2.41 Å. Of the host's other atoms, these have drawn apart: Zn–Se from 2.45 to 3.71 Å and Zn–Se from 2.45 to 3.70 Å. Its largest moments, in μB, are 0.78 on N."}}, {"method": "HSE06", "charge": 0, "stable_for_fermi_levels_eV": null, "net_spin_μB": 0, "structure": "One Se lies between the sites, with 1 N at 1.98 Å and 3 Zn at 2.51 Å. One N lies between the sites, with 1 Se at 1.98 Å and 3 Zn at 2.01 to 2.04 Å. One Li lies on a 4-fold site of Zn, with 3 Se at 2.39 to 2.40 Å. A 4-fold site of Se is empty, 1.02 Å from the Se, 2.95 Å from the N and 6.38 Å from the Li. A 4-fold site of Se is empty, 3.08 Å from the Se, 1.13 Å from the N and 2.68 Å from the Li. The two empty sites are 4.01 Å apart.", "energy_eV": {"HSE06": 8205.287}, "of_which_Kumagai_Oba_correction_eV": 0}, {"method": "HSE06", "charge": -1, "stable_for_fermi_levels_eV": [0.16, 1.0], "net_spin_μB": 1, "structure": "One Li lies on a 4-fold site of Zn, with 3 Se at 2.49 Å and 1 N at 2.59 Å. One N lies 0.41 Å from a 4-fold site of Se, with 3 Zn at 1.98 Å. Those two atoms are 2.59 Å apart. Its largest moments, in μB, are 0.84 on N.", "energy_eV": {"HSE06": 8205.222}, "of_which_Kumagai_Oba_correction_eV": 0.192, "nearest_atoms": ["Li -0.75 -0.75 -0.75", "N 0.75 0.75 0.75", "Zn 1.74 -0.66 1.74", "Zn 1.74 1.74 -0.66", "Zn -0.66 1.73 1.74", "Se -2.27 -2.28 0.49", "Se -2.28 0.49 -2.27", "Se 0.49 -2.28 -2.27"]}, {"method": "HSE06", "charge": -2, "stable_for_fermi_levels_eV": [1.0, 2.42], "net_spin_μB": 0, "structure": "One Li lies 0.60 Å from a 4-fold site of Zn, with 1 N at 1.95 Å, 3 Se at 2.61 to 2.62 Å and 3 Zn at 3.11 to 3.12 Å. One N lies on a 4-fold site of Se, with 3 Zn at 1.91 Å and 1 Li at 1.95 Å. Those two atoms are 1.95 Å apart.", "energy_eV": {"HSE06": 8206.218}, "of_which_Kumagai_Oba_correction_eV": 0.638, "nearest_atoms": ["Li -0.56 -0.56 -0.56", "N 0.56 0.56 0.56", "Zn 1.64 1.64 -0.59", "Zn -0.59 1.64 1.64", "Zn 1.64 -0.59 1.64", "Se -2.26 -2.26 0.46", "Se 0.47 -2.26 -2.26", "Se -2.26 0.47 -2.26"]}], "search": {"charges_tried": [-4, -3, -2, -1, 0, 1, 2, 3, 4], "r2SCAN_relaxations_in_the_small_cell": 472, "r2SCAN_relaxations_in_the_main_cell": 64, "HSE06_relaxations": 38}, "host_crystal": {"lattice": "relaxed in r²SCAN", "primitive_cell_Å": ["2.8330 -2.8330 0.0000", "-2.8330 0.0000 -2.8330", "2.8330 2.8330 0.0000"], "atoms_Å": ["Zn 0.0000 0.0000 0.0000", "Se 1.4165 -1.4165 -1.4165"], "static_permittivity_in_r2SCAN_xx_yy_zz": [9.5, 9.5, 9.5], "supercells": {"small": {"atoms": 64, "nearest_image_Å": 11.3}, "main": {"atoms": 216, "nearest_image_Å": 17.0, "matrix": [[-3, 0, 3], [-3, 0, -3], [-3, -6, -3]], "k_point": [0.23, -0.23, -0.25]}, "large": {"atoms": 440, "nearest_image_Å": 23.7}}}, "notes_on_the_results": {"notes_with_values_in_HSE06_unless_they_name_another_method": ["Li_Zn–N_Se(+1) has more of the host's atoms off their sites than at -2, so its further carriers may be held by the rearranged host as much as by the defect."]}, "run_times": ["search of many r²SCAN relaxations, four at a time, in the small cell, 13 runs (64 atoms): 760 to 4,711 s each on 16 vCPUs (AMD EPYC).", "r²SCAN relaxation, in the main cell: 73 s on 32 vCPUs (AMD EPYC).", "r²SCAN relaxation, in the main cell, 65 runs: 7 to 23 s each on one H100.", "HSE06 band edges, in the primitive cell (2 atoms): 11 s on 32 vCPUs (AMD EPYC).", "r²SCAN band edges, in the primitive cell, 2 runs (2 atoms): 5 to 31 s each on 32 vCPUs (AMD EPYC).", "HSE06 relaxation, in the main cell, 39 runs: 16 to 5,921 s each on one H100.", "r²SCAN relaxation, in the large cell, 6 runs: 13 to 64 s each on one H100."]}